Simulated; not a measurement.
{"formula": "VPd5Al", "space_group": "P4/mmm", "property": "orbital make-up of the electronic states", "method": {"name": "r²SCAN, with Löwdin's projections of the states", "program": "our DFT code", "known_error": "In our tests on 61 crystals, our DFT code and VASP agreed within 0.05 eV on a centre and 1 point on a share nine times in ten, but another choice of orbitals often changes a share by 10 to 60% of itself, and typically moves a centre by 0.1 eV, or by 0.3 for an early metal's d and 0.7 for a metal's p."}, "notes": ["Our DFT code projects the states on free atoms' orbitals, made orthogonal by Löwdin's method, and our own script averages over energy, so counts and shares are approximate.", "A shell's centre is the mean energy of the middle 80% of its filled states, over all its element's atoms, and its marks are the means around their 10% and 90% points. Its count includes its share of the bonds, so a formally empty shell has one too.", "Energies are from the Fermi level, and states are counted down to −12 eV, or −17 for V 3d and Al 3p. A shell may have gaps between its marks, so its centre is a mean and needn't be a level. Weight in a distant band can pull a mark far out, and the centre too.", "Densities of states are of both spins, and are converged to about 5%, except beside narrow peaks and in dips. Those at the Fermi level are averaged over about 0.1 eV, so beside a steep edge they take in its tail.", "The rest of the states lies in shells that aren't named, such as most elements' outer s, or in no orbital, as between the atoms. Most metals' empty p shells aren't projected on, so their neighbours' counts and shares take in part of that weight.", "The remaining notes are on the crystal's structure and ground state.", "r²SCAN can give a metal moments that are too large, or that the real one lacks, and can choose the wrong order."], "structure": {"cell": {"a": 3.941, "c": 6.828}, "sites": [["V", "1a", 0, 0, 0], ["Pd", "1c", 0.5, 0.5, 0], ["Pd", "4i", 0, 0.5, 0.277], ["Al", "1d", 0.5, 0.5, 0.5]], "relaxed_in": "r²SCAN", "starting_structure": "a calculated one from the Alexandria database"}, "values": {"filled_shells": {"V 3d": {"electrons_per_atom": 3.6, "centre_eV": -2.02, "lower_mark_eV": -4.6, "upper_mark_eV": -0.3}, "Pd 4d": {"electrons_per_atom": 9.3, "centre_eV": -3.14, "lower_mark_eV": -4.9, "upper_mark_eV": -1.3}, "Al 3p": {"electrons_per_atom": 2.1, "centre_eV": -3.32, "lower_mark_eV": -5.7, "upper_mark_eV": -0.8}}, "states_at_the_fermi_level_per_eV_per_atom": 0.35, "mean_states_per_eV_per_atom_in_ranges_from_the_fermi_level": {"−1.5 to 0 eV": 0.85, "−0.3 to 0 eV": 0.34, "0 to 0.3 eV": 0.43, "0 to 1.5 eV": 0.52}, "shares_at_the_fermi_level_percent": {"V 3d": 48, "Pd 4d": 26, "Al 3p": 8, "the rest": 18}, "states_at_the_fermi_level_per_eV_per_atom_of_its_element": {"V 3d": 1.2, "Pd 4d": 0.13, "Al 3p": 0.19}}, "ground_state": {"method": "r²SCAN", "program": "our DFT code", "energy_above_hull_meV_per_atom": 50, "magnetic_order": "antiferromagnetic"}, "notes_on_the_results": {"notes": ["Within 1.5 eV of the Fermi level the density of states, per eV and atom and averaged over about 0.1 eV, is highest (1.40) at −0.95 eV. Within 1.5 eV of the Fermi level it is lowest (0.33) at −0.15 eV."]}, "run_times": {"this_property": ["Our DFT code, r²SCAN single point with density of states (14 atoms, 245 k-points, 1,440-point k-mesh for the density of states, spin-polarised): 89 s on 16 vCPUs (AMD EPYC)."]}}